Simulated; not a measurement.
{"formula": "NiTiO3", "space_group": "R-3", "property": "the optical frequencies, with the atoms that move in each", "method": {"name": "lattice dynamics at Γ, starting from the crystal as relaxed in r²SCAN+D4", "program": "our DFT code", "run_in": "r²SCAN+D4", "as_run": ["Our DFT code calculated the vibrations at Γ from displacements in r²SCAN+D4, for the relaxed crystal, in its magnetic order."], "in_general": "The harmonic frequencies at the zone centre of the primitive cell are calculated in the ground state's own method and magnetic order, for a metal or an insulator. They leave out the longitudinal shift, anharmonicity and the rest of the zone, so they can't show that a crystal is stable. Against 15 or more crystals' measurements, r²SCAN's and HSE06's highest frequency was typically 2 or 3% off, more if soft. Our DFT code gives the force constants, or VASP the forces on displaced atoms, from which our own scripts take them. The scripts impose the crystal's symmetry and the acoustic sum rule, and find the modes."}, "notes": ["Our DFT code calculated the vibrations at Γ from displacements in r²SCAN+D4, for the relaxed crystal, in its magnetic order."], "values": {"lowest_optical_vibration_at_Γ_in_cm⁻¹": 197, "highest_vibration_at_Γ_without_the_longitudinal_shift_in_cm⁻¹": 699}, "structure": {"cell": {"a": 5.015, "c": 13.683}, "sites": [["Ni", "6c", 0, 0, 0.1505], ["Ti", "6c", 0, 0, 0.3566], ["O", "18f", 0.0139, 0.6996, 0.2528]], "relaxed_in": "r²SCAN+D4", "starting_structure": "a measured one from the Crystallography Open Database"}, "notes_on_the_results": {"notes": ["Optical vibrations at Γ in cm⁻¹, each with the element that has the largest share of its kinetic energy: 197 (82% Ni), 236 (×2, 89% Ni), 239 (×2, 47% Ti), 243 (81% Ti), 284 (54% Ni), 294 (×2, 95% O), 311 (×2, 79% O), 340 (×2, 52% Ti), 368 (54% O), 396 (99% O), 431 (×2, 94% O), 463 (×2, 73% O), 477 (98% O), 491 (75% O), 550 (×2, 87% O), 618 (×2, 86% O), 680 (96% O), 699 (98% O). In a polar crystal these are the transverse frequencies.", "Each element's frequency in cm⁻¹, if one of its atoms moved in every primitive cell, all in step, with the other atoms held, as a root mean square over sites and directions: Ni 230, Ti 340 and O 464. The root mean square of all the frequencies at Γ, with the three acoustic ones as zero, is 403 cm⁻¹."]}, "run_times": {"this_calculation": ["Our DFT code, r²SCAN+D4 finite-difference Γ-point phonons with their ground state (20 atoms, 81 k-points, spin-polarised): 29 min on 16 vCPUs (Intel Xeon)."]}}